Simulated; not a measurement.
{"formula": "ZnS", "space_group": "P6_3mc", "property": "point defect", "of": {"defect": "Zn on S's site", "site": ["S", "2b", "1/3", "2/3", 0.9581]}, "method": {"name": "r²SCAN supercell at one k-point, searched from several starting structures in PBEsol, corrected for its size, and set against HSE06's band edges, with the energies of the states that are stable or nearly so from a larger supercell of 192 atoms", "program": "VASP 6.6.1, with our DFT code for the band edges and the permittivity, and pydefect 0.10.1 for the correction", "known_error": "This sort of defect wasn't checked systematically, but donors' levels deeper than 0.1 eV were 0.4 eV from measured ones on average, and anion vacancies' 0.6 eV; formation energies were 0.5 eV off for Schottky and Frenkel pairs, nearly all in halides, and a like calculation of neutral oxygen vacancies was 0.8 eV off; those tests had no larger supercell."}, "notes": ["The remaining notes are on the crystal's structure and ground state.", "The gap in r²SCAN is typically 20 to 30% too narrow, by our tests."], "caution": "Some of these results are doubtful; see the notes after them.", "structure": {"cell": {"a": 3.81, "c": 18.689}, "sites": [["Zn", "2a", 0, 0, 0], ["Zn", "2b", "1/3", "2/3", 0.1668], ["Zn", "2b", "1/3", "2/3", 0.8332], ["S", "2a", 0, 0, 0.1251], ["S", "2b", "1/3", "2/3", 0.2916], ["S", "2b", "1/3", "2/3", 0.9581]], "relaxed_in": "r²SCAN", "starting_structure": "a calculated one from the Materials Project"}, "values": {"host_band_gap_eV": 3.39, "stable_charges": [2, 1, 0, -1], "further_charges_may_be_stable": true, "transition_levels": [{"charges": "+2/+1", "above_valence_band_eV": 1.75, "below_conduction_band_eV": 1.65}, {"charges": "+1/0", "above_valence_band_eV": 1.97, "below_conduction_band_eV": 1.42}, {"charges": "0/-1", "above_valence_band_eV": 2.8, "below_conduction_band_eV": 0.59}], "formation_energy_with_fermi_level_at_valence_band_top_eV": {"+2": -0.56, "+1": 1.19, "0": 3.16, "-1": 5.96, "-2": 9.39, "-3": 13.31}, "formation_energy_with_fermi_level_in_mid_gap_eV": 2.84, "growth_for_these_energies": {"favours_the_defect": "most", "chemical_potentials_from_elements_at_0_K_eV": {"Zn": 0.0, "S": -1.96}, "in_equilibrium_with": ["elemental Zn"]}, "opposite_growth": {"chemical_potentials_from_elements_at_0_K_eV": {"Zn": -1.96, "S": 0.0}, "in_equilibrium_with": ["elemental S"], "adds_to_formation_energy_eV": 3.92}, "unpaired_electrons": {"+2": 0, "+1": 1, "0": 0, "-1": 1}, "capture_of_a_carrier": {"charge_before": 1, "captures": "hole", "zero_phonon_line_eV": 1.75, "relaxation_energy_eV": 0.57, "mean_phonon_energy_meV": 23, "huang_rhys_factor": 24.5, "classical_barrier_to_nonradiative_capture_eV": 0.6, "emission_peak_if_radiative_eV": 1.17, "emission_width_at_300_K_eV": 0.42}}, "ground_state": {"method": "r²SCAN", "program": "our DFT code", "energy_above_hull_meV_per_atom": 0, "magnetic_order": "none"}, "notes_on_the_results": {"notes": ["Charges from +2 to −4 were calculated, in a supercell of 84 atoms whose images lie 10.1 Å apart. There, at one mean-value k-point, away from Γ, VASP relaxed 97 defect structures with PBEsol, and then, with r²SCAN, the best at each charge that the defect held. A relaxation stops, often at its first step in the second functional, once it is predicted to gain under 4 meV more in the first or 8 meV in the second, and that gain is counted. One that runs out of steps may have up to 50 meV left. The size correction (after Kumagai and Oba) uses a static permittivity of 8.4 to 8.6 by axis. Each of three sites of S had its own search through the charges. The numbers here are for the site S3, on which the defect costs least in r²SCAN, to within 0.05 eV, at a charge of 0.", "Aligned by the mean electrostatic potential, HSE06's valence-band top lies 0.46 eV below r²SCAN's, and its conduction-band bottom 0.20 eV above r²SCAN's, whose gap is 2.73 eV with the supercell's settings. Unless it is said below, a deep level stays put while those edges move, so its depth changes by that edge's shift.", "With r²SCAN, VASP also relaxed the states that are stable or nearly so in a larger supercell, of 192 atoms whose images lie 15.2 Å apart, and corrected them likewise. That changed their energies by −0.05 eV at +2, +0.02 eV at +1, +0.07 eV at 0, +0.05 eV at −1, +0.29 eV at −2 and +0.33 eV at −3. The results include those changes, while the structures, the relaxation that follows a capture and any other state's energy are the first cell's. Counting from the valence-band top, the first cell alone gave (+2/+1) at 1.68 eV; (+1/0) at 1.92 eV; (0/−1) at 2.82 eV; (−1/−2) at 3.20 eV.", "At a charge of −1, with one unpaired electron and 66% of the atoms' spin on three Zn, it has 4 Zn at 2.32 to 2.43 Å, where S had 4 Zn at 2.33 Å, and lies 0.3 Å off the site. At a charge of 0, it has 4 Zn at 2.41 to 2.44 Å, where S had 4 Zn at 2.33 Å. At a charge of +1, with one unpaired electron and 64% of the atoms' spin on three Zn, it has 4 Zn at 2.45 to 2.79 Å, where S had 4 Zn at 2.33 Å. At a charge of +2, it has 4 Zn at 2.77 to 2.80 Å, where S had 4 Zn at 2.33 Å.", "At a charge of −2 it or the atoms near it can rearrange, but the best such structure that was found misses being stable by 0.04 eV where it comes nearest: it has 5 Zn at 2.28 to 2.51 Å, where S had 4 Zn at 2.33 Å, and one Zn atom has moved 1.4 Å towards the defect's site.", "At a charge of +1 the defect can capture a hole from the valence-band top, which frees 1.75 eV. The atoms then move, by 4.5 amu^½ Å in mass-weighted distance, and give 0.57 eV to phonons, so the emission peaks at 1.17 eV. Of that relaxation, 0.08 eV is the correction for the cell's size, mostly for the ions' polarisation beyond it. The motion and its forces are only those within the cell. By the forces that set off that motion, the phonons' mean energy is 23 meV, and so the Huang–Rhys factor is 24. That makes the band 0.27 eV wide at half its height in the cold, and 0.42 eV at 300 K. The two states' parabolas cross 0.60 eV up, which is the classical barrier to capture without light. Any error in HSE06's gap passes into these energies. Stiff modes rule the phonons' mean energy, so the Huang–Rhys factor is a lower bound. In our tests in GaN, this method's emission peaks were 0.15 to 0.9 eV too low.", "The levels on the other sites are only for information, and are from r²SCAN's energies in the first supercell, counted from HSE06's valence-band top. On S2 it costs 0.03 eV less in mid-gap, and has (+2/+1) at 1.71 eV; (+1/0) at 1.93 eV; (0/−1) at 2.80 eV. On S1 it costs 0.01 eV more in mid-gap, and has (+2/+1) at 1.71 eV; (+1/0) at 1.94 eV; (0/−1) at 2.77 eV.", "A separate search, for the crystal's doping limits, found this defect lower in the first supercell, with a formation energy at the valence-band top of −0.77 eV at a charge of +4, though perhaps on another site. So a stable charge or a level may be missing or wrong here.", "With the Fermi level at the valence-band top, the formation energy is 17.39 eV at a charge of −4. By these runs that charge is never stable, and in a larger cell the defect may not keep it.", "With the Fermi level less than 0.28 eV above the valence-band top its energy is below zero, so it would form until it had pushed the Fermi level back.", "The charge +1 is stable by only 0.11 eV, which is within this method's error, so it may not be stable at all. Only the nearest neighbours are listed, so longer bonds may be left out. An element's sites are numbered in the order in which the structure lists them. HSE06 often makes so wide a gap too narrow, by a few tenths of an eV or, in the widest, by over 2 eV, so levels may lie further from one edge or both than is given, and one just inside the true gap may be missed. The edges' error also passes into the formation energies of charged states, and of those with a shallow or localised carrier.", "Another form of this crystal is 1 meV per atom lower, so this one may be unstable to a distortion that this supercell can't hold."]}, "run_times": {"this_property": ["Our DFT code, r²SCAN single point (12 atoms, 72 k-points): 22 s on 4 vCPUs (Intel Xeon).", "Our DFT code, HSE06 single point (12 atoms, 72 k-points): 31 s on 16 vCPUs (AMD EPYC).", "Our DFT code, r²SCAN single point with band energies (12 atoms, 128 k-points, bands at 4 k-points): 31 s on 4 vCPUs (Intel Xeon).", "Our DFT code, r²SCAN DFPT Γ-point phonons, permittivity and Born charges with their ground state (12 atoms, 98 k-points, further k-points of its own for the field's response): 44 s on 16 vCPUs (AMD EPYC).", "pydefect, finite-size charge corrections, 103 runs: 2 to 4 s each on 4 vCPUs, summing to 4.2 min.", "Its runs, timed or not, include those on the perfect crystal, and any on an element, but not those behind its hull of competing phases."]}}